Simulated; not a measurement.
{"formula": "CaCu2Ga5", "space_group": "Immm", "property": "electric field gradients and quadrupole couplings", "method": {"name": "r²SCAN", "program": "dft", "known_error": "In our tests on 74 crystals, 83 quadrupole couplings of various elements lay typically 10% from the measured ones, and within 25% four times in five, though small ones can be far off."}, "notes": ["The gradients are for atoms at rest. Vzz is the tensor's principal value of largest size. A coupling is the size of eQVzz/h, for the isotope's tabulated quadrupole moment Q (Stone, IAEA, INDC(NDS)-0833, 2021). A site's number counts its element's sites in the structure's order."], "caution": "Some of these results are doubtful; see the notes after them.", "structure": {"cell": {"a": 3.96, "b": 7.094, "c": 9.697}, "sites": [["Ca", "2a", 0, 0, 0], ["Cu", "4j", 0.5, 0, 0.2534], ["Ga", "2d", 0.5, 0, 0.5], ["Ga", "8l", 0, 0.1914, 0.3513]], "relaxed_in": "r²SCAN", "starting_structure": "a calculated one from the Open Quantum Materials Database"}, "values": {"sites": {"Ca": {"Vzz_1e21_V_per_m2": 1.45, "asymmetry": 0.32, "isotope": "43Ca", "quadrupole_coupling_size_MHz": 1.43, "highest_NQR_line_MHz": 0.303}, "Cu": {"Vzz_1e21_V_per_m2": 1.36, "asymmetry": 0.5, "Vzz_axis": "along a", "isotope": "63Cu", "quadrupole_coupling_size_MHz": 7.26, "highest_NQR_line_MHz": 3.78}, "Ga1": {"Vzz_1e21_V_per_m2": -7.0, "asymmetry": 0.33, "isotope": "69Ga", "quadrupole_coupling_size_MHz": 29.0, "highest_NQR_line_MHz": 14.7}, "Ga2": {"Vzz_1e21_V_per_m2": -5.49, "asymmetry": 0.32, "isotope": "69Ga", "quadrupole_coupling_size_MHz": 22.7, "highest_NQR_line_MHz": 11.5}}}, "ground_state": {"method": "r²SCAN", "program": "dft", "energy_above_hull_meV_per_atom": 33, "magnetic_order": "none"}, "notes_on_the_results": {"notes": ["By Löwdin's projections, Cu's d orbitals hold 9.69 electrons, and dxy + dx²−y² − (dxz + dyz)/2 − dz² is 0.00, with z along the axis of Vzz. These counts move charge from anions to cations, so they compare only between sites with like neighbours, and to about 0.03 electron. A positive imbalance makes Vzz more positive, but uneven p orbitals, which aren't counted, often outweigh it.", "At Ca, Ga1 and Ga2, a coarser mesh of k-points may change the gradient by up to a quarter, or by 0.04 × 10²¹ V/m² where it is small."]}, "run_times": {"this_property": ["r²SCAN single point with electric field gradients, 2 runs (8 atoms): 16 s (1,536 k-points) and 23 s (3,600 k-points) on 16 vCPUs (AMD EPYC).", "r²SCAN single point (8 atoms, 640 k-points): 29 s on 4 vCPUs (AMD EPYC).", "Together these used 12 vCPU-minutes."]}}